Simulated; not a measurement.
{"formula": "BaNbO2N", "space_group": "P4/mmm", "property": "orbital make-up of the electronic states", "method": {"name": "r²SCAN, with Löwdin's projections of the states", "program": "our DFT code", "known_error": "In our tests on 61 crystals, our DFT code and VASP agreed within 0.05 eV on a centre and 1 point on a share nine times in ten, but another choice of orbitals often changes a share by 10 to 60% of itself, and typically moves a centre by 0.1 eV, or by 0.3 for an early metal's d and 0.7 for a metal's p."}, "notes": ["Our DFT code projects the states on free atoms' orbitals, made orthogonal by Löwdin's method, and our own script averages over energy, so counts and shares are approximate.", "A shell's centre is the mean energy of the middle 80% of its filled states, over all its element's atoms, and its marks are the means around their 10% and 90% points. Its count includes its share of the bonds, so a formally empty shell has one too.", "What a shell has below the lowest energy that is counted, as in the 2s bands of N, O and F, is left out, so its count can be short.", "Energies are from the valence-band top, and states are counted down to −12 eV, or −17 for Ba 5p. A shell may have gaps between its marks, so its centre is a mean and needn't be a level. Weight in a distant band can pull a mark far out, and the centre too.", "The shares of the highest filled and the lowest empty state are means over any states that are degenerate with them. Those within 0.3 eV can differ, since a flatter band nearby can outweigh that state.", "The rest of the states lies in shells that aren't named, such as most elements' outer s, or in no orbital, as between the atoms. Most metals' empty p shells aren't projected on, so their neighbours' counts and shares take in part of that weight.", "The empty d shell of Ba is projected on for the shares, and not for the counts.", "The d shell of Ba is wide enough to take in part of the neighbours' states, so its weight in the filled states can be too high.", "These states are calculated without spin–orbit coupling, which would split Ba 5p."], "caution": "The crystal's structure or ground state is in some doubt; see the notes after the results.", "structure": {"cell": {"a": 4.117, "c": 4.098}, "sites": [["Ba", "1a", 0, 0, 0], ["Nb", "1d", 0.5, 0.5, 0.5], ["O", "2e", 0, 0.5, 0.5], ["N", "1c", 0.5, 0.5, 0]], "relaxed_in": "r²SCAN", "starting_structure": "a calculated one from the Materials Project"}, "values": {"filled_shells": {"Ba 5p": {"electrons_per_atom": 5.9, "centre_eV": -11.73, "lower_mark_eV": -12.5, "upper_mark_eV": -9.8}, "Nb 4d": {"electrons_per_atom": 2.7, "centre_eV": -4.3, "lower_mark_eV": -6.5, "upper_mark_eV": -1.6}, "O 2p": {"electrons_per_atom": 5.0, "centre_eV": -4.05, "lower_mark_eV": -5.9, "upper_mark_eV": -2.1}, "N 2p": {"electrons_per_atom": 4.3, "centre_eV": -1.83, "lower_mark_eV": -4.5, "upper_mark_eV": -0.6}}, "shares_within_0.3_eV_of_the_valence_band_top_percent": {"N 2p": 80, "O 2p": 8, "Nb 4d": 7, "Ba 5d": 1, "the rest": 4}, "shares_within_0.3_eV_of_the_conduction_band_bottom_percent": {"Nb 4d": 92, "Ba 5d": 4, "O 2p": 2, "N 2p": 1, "the rest": 1}, "shares_of_the_highest_filled_state_percent": {"N 2p": 85, "O 2p": 11, "the rest": 4}, "shares_of_the_lowest_empty_state_percent": {"Nb 4d": 94, "Ba 5d": 6}}, "ground_state": {"method": "r²SCAN", "program": "our DFT code", "energy_above_hull_meV_per_atom": 88, "magnetic_order": "none"}, "notes_on_the_results": {"notes": ["The highest energy at which Ba 5p holds most of the states is −10.71 eV, and the next band begins 3.95 eV above that.", "The remaining notes are on the crystal's structure and ground state.", "The crystal lies 88 meV per atom above another structure of this formula, one from our own calculations in space group Pmc2_1.", "In r²SCAN, a gap as narrow as this crystal's is often half the real one, or less."]}, "run_times": {"this_property": ["Our DFT code, r²SCAN single point with density of states, 2 runs (5 atoms, 7×7×7 k-mesh, 14×14×14 k-mesh for the density of states): 12 to 14 s each on 4 vCPUs (AMD EPYC).", "Of these, the runs added for the analysis of the shells (methods run: r²SCAN) used 56 vCPU-seconds.", "Of these, the runs added for the analysis of the band edges (methods run: r²SCAN) used 48 vCPU-seconds.", "A calculation may also rest on runs that weren't added for it."]}}